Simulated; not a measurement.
{"molecule": "Fe(acac)3", "what": "How tris(acetylacetonato)iron ionises, takes up an electron and breaks into ions, in the gas", "formula": "C15H21FeO6", "ligands": {"acac": "acetylacetonato"}, "about": "Each species is calculated as one molecule in vacuum, in its lowest form found. Molecules are chosen to fill series, and some have never been made.", "series": ["The ions of M(acac)3, in the gas", "The ions of FeX3, in the gas", "The ions of Fe(acac)ₙ, in the gas", "Ions by the loss of acac from M(acac)3, in the gas", "Ions by the loss of X from FeX3, in the gas", "Ions by the loss of acac from Fe(acac)ₙ, in the gas"], "method": {"program": "PySCF 2.15.1, with density fitting. Our own code converges most of its orbitals, by direct minimisation, moves the atoms, and does some of its sums in a faster order.", "structures": "Relaxed in ωB97X-D3(BJ) and def2-TZVP (def2-SVP on C and H past 12 atoms), with core potentials beyond Kr, and with diffuse s and p functions for an anion. Differences of its forces gave the harmonic vibrations. Hirshfeld's charges and spins rest on spherical, spin-restricted Hartree–Fock atoms in their ground configurations, with fractional fillings.", "search": "A neutral's shapes, conformers and spins were searched with the learned potential OrbMol-v2, and then with DFT. Each ion was relaxed in its likely spins, first in def2-SVP, from the neutral's structure, from forms that the potential proposed and, with up to 8 atoms, from stretched and bent ones. It's the lowest form that any start reached, even if its bonds changed. Other isomers weren't searched for, and may lie lower.", "energies": "Differences of single points on those structures, with all electrons and scalar relativity (X2C), in x2c-TZVPPall with diffuse s, p and d functions (on H, x2c-TZVPall with a diffuse s). Each electronic state is the lowest found in ωB97X-D3(BJ), and the other methods start from it. Open shells are unrestricted, and so is a singlet where that was found to lower it. The main method is ωB97M-V, whose VV10 term is added after convergence, and B2GP-PLYP is a double hybrid. Each species has the spin that is lowest in ωB97M-V, unless all three other functionals put another lower. PBE0, and r²SCAN more so, tend to spread a hole or an extra electron too widely, which makes such ions too stable. An anion counts only if it holds its electron, in ωB97M-V and at its own structure, since the energy of one that doesn't depends on the basis.", "shared_terms": "Every method's value includes the same spin–orbit shift, from two-component X2C with Boettger's screening, in a split-valence basis, with 30% exact and 70% non-collinear Slater exchange, whose spin part is scaled where a transition metal's spin would otherwise change. In tests that scaling itself lowered a state by up to 0.14 eV (2% of an ionisation energy), and which states had it isn't recorded. The shift can also miss much of a degenerate level's lowering, which matters most in small radicals of heavy metals. Adiabatic values and thresholds are for 0 K, with the same unscaled zero-point energies. Vertical ones have none. An affinity is positive where the anion lies below the neutral.", "neutrals_whose_search_was_refined_in_PBE0-D3(BJ)_in_dft": ["Fe(acac)3", "Fe(acac)2", "acac"]}, "checks_against_measurements": ["On 24 measured vertical ionisation energies of transition metals' compounds (d⁰ and d¹⁰ halides and oxides, metallocenes and two carbonyls), ωB97M-V is off by a mean of 0.22 eV (2.3%), which passes the limit of 5% that was set beforehand, as do its trends. It had no case like this one, so this counts as unchecked.", "On 23 measured adiabatic ionisation energies of transition metals' compounds (small oxides, carbonyls, Cp compounds and three monofluorides), ωB97M-V is off by a mean of 0.22 eV (2.9%), which passes the limit of 5% that was set beforehand, as do its trends. It had no case like this one, so this counts as unchecked.", "On 36 measured adiabatic electron affinities of transition metals' compounds (mostly oxides and carbonyls, with only two halides), ωB97M-V is off by a mean of 0.20 eV (9.8%), which passes the limit of 12% that was set beforehand, as do its trends. Its mean signed error is -5.6%, and its largest is 0.82 eV. Its differences between related molecules are 32% off, and 71 of the 72 that are clearly not zero have the right sign. The other methods' mean errors are PBE0-D3(BJ) 9.5% on 36, r²SCAN-D4 10.7% on 36, B2GP-PLYP-D3(BJ) 18.5% on 36, CCSD(T) 4.9% on 30.", "On 14 measured vertical detachment energies (two thirds of them of metal halides' closed-shell anions), ωB97M-V is off by a mean of 0.13 eV (2.7%), but that is too few to judge. It gave no value for 1 more. Its mean signed error is -2.0%, and its largest is 0.22 eV. Its differences between related molecules are 17% off, and 5 of the 5 that are clearly not zero have the right sign. The other methods' mean errors are PBE0-D3(BJ) 11.1% on 14, r²SCAN-D4 15.0% on 14, B2GP-PLYP-D3(BJ) 5.4% on 14, CCSD(T) 1.2% on 14.", "On 16 measured thresholds of dissociative ionisation (of halomethanes, three hydrides and three carbonyls), ωB97M-V is off by a mean of 0.25 eV (2.1%), which passes the limit of 3% that was set beforehand, as do its trends. It had no case like this one, so this counts as unchecked.", "Vertical affinities and the other thresholds have no check of their own."], "check_of_the_search": "120 of these molecules, of up to 25 atoms, were drawn at random and calculated again from other starts, with twice the search. Of 63 main-group ones, 59 kept their ionisation energies and adiabatic affinity within 0.05 eV (about 0.5% of an ionisation energy), and in 1 a value changed by over 0.2 eV or only one search found the ion. Of 57 with a transition metal, 54 kept their ionisation energies and adiabatic affinity within 0.05 eV (about 0.5% of an ionisation energy), and in none a value changed by over 0.2 eV or only one search found the ion.", "check_in_a_second_code": "Psi4 1.11 repeated ωB97M-V's single points for 56 small molecules drawn at random, from its own first guess and with no search for the electronic state. Of 99 adiabatic ionisation energies and affinities, 88 agree within 0.02 eV (about 0.2% of an ionisation energy, or 1% of an affinity), and 9 differ by over 0.1 eV. In 8 of those Psi4's total energies are the higher, as they would be if it stopped in a higher state. The median difference is 0.3 meV. ", "doubts": ["Some of these results are doubtful; see the notes after them."], "ionisation": {"vertical_ionisation_energy": {"eV": {"ωB97M-V": 8.09, "PBE0-D3(BJ)": 7.76, "r²SCAN-D4": 7.23, "B2GP-PLYP-D3(BJ)": 8.18}, "agreement": "They agree on its sign, and span 0.95 eV (12% of ωB97M-V's).", "of_which_eV": {"spin–orbit": 0.0}}, "adiabatic_ionisation_energy": {"eV": {"ωB97M-V": 7.71, "PBE0-D3(BJ)": 7.46, "r²SCAN-D4": 6.42, "B2GP-PLYP-D3(BJ)": 7.45}, "agreement": "They agree on its sign, and span 1.29 eV (17% of ωB97M-V's).", "of_which_eV": {"zero-point": 0.06, "spin–orbit": 0.0}}, "the_ion's_relaxation_from_the_neutral's_structure_in_ωB97M-V_eV": -0.43, "the_orbital_that_is_emptied_in_ωB97M-V": {"percent_on": {"C 2p": 59, "O 2p": 36}, "rms_radius_Å": 1.7, "without_that_electron_it_is_a": "quintet"}}, "attachment": {"vertical_electron_affinity": {"eV": {"ωB97M-V": 1.51, "PBE0-D3(BJ)": 1.41, "r²SCAN-D4": 1.37, "B2GP-PLYP-D3(BJ)": 1.53}, "agreement": "They agree on its sign, and span 0.16 eV (11% of ωB97M-V's).", "of_which_eV": {"spin–orbit": 0.0}}, "adiabatic_electron_affinity": {"eV": {"ωB97M-V": 1.98, "PBE0-D3(BJ)": 1.76, "r²SCAN-D4": 1.48, "B2GP-PLYP-D3(BJ)": 1.93}, "agreement": "They agree on its sign, and span 0.50 eV (25% of ωB97M-V's).", "of_which_eV": {"zero-point": 0.15, "spin–orbit": 0.0}}, "anion's_vertical_detachment_energy": {"eV": {"ωB97M-V": 2.48, "PBE0-D3(BJ)": 2.22, "r²SCAN-D4": 1.9, "B2GP-PLYP-D3(BJ)": 2.49}, "agreement": "They agree on its sign, and span 0.59 eV (24% of ωB97M-V's).", "of_which_eV": {"spin–orbit": 0.0}}, "the_ion's_relaxation_from_the_neutral's_structure_in_ωB97M-V_eV": -0.32, "the_extra_electron's_orbital_in_the_relaxed_anion_in_ωB97M-V": {"percent_on": {"Fe 3d": 93}, "rms_radius_Å": 1.1, "without_that_electron_it_is_a": "sextet"}}, "breaking": {"a_threshold_is": "The least energy that an electron has to bring, for two parts at rest in their lowest forms. An ion can appear later than that, since no barrier or rate of breaking is calculated, and attachment happens only at the molecule's resonances, which aren't calculated either. A negative threshold means that the step gives out energy. To break a bond into neutrals or an ion pair, an electron usually has to excite the molecule first, which can take several eV more than the energy given. Only the breaks that are listed were calculated, and another, such as one within a ligand or the loss of H2 or HX, may need less.", "breaks": [{"parts": [{"species": "Fe(acac)2", "name": "bis(acetylacetonato)iron", "spins": {"Fe(acac)2": "quintet", "Fe(acac)2⁺": "sextet", "Fe(acac)2⁻": "quartet"}, "in_ωB97M-V_eV": {"adiabatic ionisation energy": 6.85, "adiabatic electron affinity": 0.08}}, {"species": "acac", "name": "the neutral radical of the acetylacetonato ligand", "spins": {"acac": "doublet", "acac⁺": "singlet", "acac⁻": "singlet"}, "in_ωB97M-V_eV": {"adiabatic ionisation energy, to acac⁺ (rearranged)": 8.28, "adiabatic electron affinity": 2.71}, "notes": ["acac⁺ has 1 new O–C contact at a bonding distance (1.54 Å).", "In the search's def2-SVP, the lowest form with the neutral's bonds is a triplet 1.3 eV higher, which may not be a minimum."]}], "thresholds": [{"bond dissociation energy at 0 K": "Fe(acac)3 → Fe(acac)2 + acac", "eV": {"ωB97M-V": 2.08, "PBE0-D3(BJ)": 2.08, "r²SCAN-D4": 2.46, "B2GP-PLYP-D3(BJ)": 2.23}, "agreement": "They agree on its sign, and span 0.38 eV (18% of ωB97M-V's).", "of_which_eV": {"zero-point": -0.15, "spin–orbit": 0.0}}, {"dissociative ionisation": "e⁻ + Fe(acac)3 → Fe(acac)2⁺ + acac + 2 e⁻", "eV": {"ωB97M-V": 8.93, "PBE0-D3(BJ)": 8.72, "r²SCAN-D4": 8.82, "B2GP-PLYP-D3(BJ)": 9.06}, "agreement": "They agree on its sign, and span 0.34 eV (4% of ωB97M-V's).", "of_which_eV": {"zero-point": -0.13, "spin–orbit": 0.0}, "dissociation_energy_of_Fe(acac)3⁺_into_these_in_ωB97M-V_eV": 1.22}, {"dissociative ionisation": "e⁻ + Fe(acac)3 → Fe(acac)2 + acac⁺ (rearranged) + 2 e⁻", "eV": {"ωB97M-V": 10.36, "PBE0-D3(BJ)": 10.45, "r²SCAN-D4": 10.88, "B2GP-PLYP-D3(BJ)": 10.55}, "agreement": "They agree on its sign, and span 0.52 eV (5% of ωB97M-V's).", "of_which_eV": {"zero-point": -0.12, "spin–orbit": 0.0}, "dissociation_energy_of_Fe(acac)3⁺_into_these_in_ωB97M-V_eV": 2.65}, {"dissociative attachment": "e⁻ + Fe(acac)3 → Fe(acac)2⁻ + acac", "eV": {"ωB97M-V": 2.0, "PBE0-D3(BJ)": 1.92, "r²SCAN-D4": 2.17, "B2GP-PLYP-D3(BJ)": 2.29}, "agreement": "They agree on its sign, and span 0.37 eV (19% of ωB97M-V's).", "of_which_eV": {"zero-point": -0.26, "spin–orbit": 0.0}, "dissociation_energy_of_Fe(acac)3⁻_into_these_in_ωB97M-V_eV": 3.98}, {"dissociative attachment": "e⁻ + Fe(acac)3 → Fe(acac)2 + acac⁻", "eV": {"ωB97M-V": -0.64, "PBE0-D3(BJ)": -0.61, "B2GP-PLYP-D3(BJ)": -0.58}, "of_which_eV": {"zero-point": -0.14, "spin–orbit": 0.0}, "dissociation_energy_of_Fe(acac)3⁻_into_these_in_ωB97M-V_eV": 1.34}, {"ion pair": "e⁻ + Fe(acac)3 → Fe(acac)2⁺ + acac⁻ + e⁻", "eV": {"ωB97M-V": 6.22, "PBE0-D3(BJ)": 6.03, "r²SCAN-D4": 6.11, "B2GP-PLYP-D3(BJ)": 6.25}, "agreement": "They agree on its sign, and span 0.22 eV (4% of ωB97M-V's).", "of_which_eV": {"zero-point": -0.12, "spin–orbit": 0.0}}]}], "notes": ["In ωB97M-V the lowest dissociative ionisation here is e⁻ + Fe(acac)3 → Fe(acac)2⁺ + acac + 2 e⁻, at 8.93 eV. It's the lowest in the other methods too.", "In ωB97M-V the lowest dissociative attachment here is e⁻ + Fe(acac)3 → Fe(acac)2 + acac⁻, at -0.64 eV. It's the lowest in the other methods too."]}, "structures": [{"species": "Fe(acac)3", "spin": "sextet", "⟨S²⟩_in_ωB97M-V": 8.76, "spins_relaxed": ["doublet", "quartet", "sextet"], "in_ωB97X-D3(BJ)": {"parts": [{"part": "Fe", "count": 1, "Hirshfeld_charge_e": 0.58, "Hirshfeld_spin": 4.25}, {"part": "acac", "count": 1, "distances_Å": {"Fe–O": [2.003, 2.004]}, "Hirshfeld_charge_e": -0.18, "Hirshfeld_spin": 0.26}, {"part": "acac", "count": 2, "distances_Å": {"Fe–O": [2.012, 2.037]}, "Hirshfeld_charge_e": -0.2}], "angles_degrees": {"O–Fe–O": [87, 88, 89, 91, 92, 95, 172, 177, 178]}, "zero_point_energy_eV": 9.297, "atoms_Å": "Fe 0.000 0.000 0.000; C 2.664 3.240 -1.019; C 1.354 2.508 -0.855; O 1.446 1.338 -0.368; C 0.153 3.132 -1.233; C -1.111 2.531 -1.102; C -2.347 3.284 -1.528; O -1.319 1.367 -0.636; H 3.323 2.648 -1.673; H 3.156 3.311 -0.037; H 2.536 4.246 -1.441; H 0.203 4.141 -1.643; H -3.026 3.371 -0.665; H -2.872 2.697 -2.297; H -2.119 4.284 -1.919; C -0.111 0.373 4.275; C -0.488 -0.148 2.910; O -0.092 0.560 1.930; C -1.243 -1.329 2.797; C -1.736 -1.821 1.574; C -2.644 -3.028 1.565; O -1.491 -1.318 0.435; H -0.485 1.403 4.380; H -0.507 -0.248 5.090; H 0.987 0.415 4.344; H -1.529 -1.845 3.713; H -2.825 -3.431 2.570; H -2.190 -3.804 0.930; H -3.603 -2.747 1.103; C 2.352 -3.519 0.835; C 1.541 -2.537 0.023; O 1.370 -1.400 0.560; C 1.050 -2.914 -1.241; C 0.389 -2.030 -2.112; C 0.013 -2.488 -3.500; O 0.081 -0.829 -1.834; H 2.473 -4.488 0.333; H 1.856 -3.665 1.807; H 3.342 -3.082 1.036; H 1.266 -3.921 -1.597; H 0.336 -3.516 -3.710; H -1.080 -2.416 -3.610; H 0.461 -1.802 -4.236"}}, {"species": "Fe(acac)3⁺", "spin": "triplet", "⟨S²⟩_in_ωB97M-V": 2.04, "spins_relaxed": ["singlet", "triplet", "quintet", "septet"], "electronic_energies_of_other_low_spins_over_this_one_eV": {"quintet": {"ωB97M-V": -0.16, "PBE0-D3(BJ)": 0.02, "r²SCAN-D4": 0.95, "B2GP-PLYP-D3(BJ)": 0.15, "note": "This is a mixture of spins (⟨S²⟩ is 7.01 in ωB97M-V), so the pure quintet's gap may differ much."}, "septet": {"ωB97M-V": -0.16, "PBE0-D3(BJ)": 0.02, "r²SCAN-D4": 1.05, "B2GP-PLYP-D3(BJ)": 0.15}}, "starts_relaxed": {"by the learned potential": 88, "by DFT": 7}, "in_ωB97X-D3(BJ)": {"parts": [{"part": "Fe", "count": 1, "Hirshfeld_charge_e": 0.46, "Hirshfeld_spin": 1.78}, {"part": "acac", "count": 1, "distances_Å": {"Fe–O": [1.852, 1.865]}, "Hirshfeld_charge_e": 0.17, "Hirshfeld_spin": 0.05}, {"part": "acac", "count": 1, "distances_Å": {"Fe–O": [1.85, 1.854]}, "Hirshfeld_charge_e": 0.18, "Hirshfeld_spin": 0.1}, {"part": "acac", "count": 1, "distances_Å": {"Fe–O": [1.84, 1.866]}, "Hirshfeld_charge_e": 0.19, "Hirshfeld_spin": 0.07}], "angles_degrees": {"O–Fe–O": [88, 89, 90, 91, 92, 93, 94, 177, 178]}, "zero_point_energy_eV": 9.362, "atoms_Å": "Fe 0.000 0.000 0.000; C -2.146 -1.894 -2.985; C -1.893 -1.125 -1.722; O -0.665 -1.107 -1.346; C -2.941 -0.526 -1.014; C -2.773 0.011 0.268; C -3.949 0.445 1.092; O -1.637 0.146 0.853; H -1.498 -1.500 -3.783; H -1.863 -2.945 -2.823; H -3.196 -1.843 -3.296; H -3.951 -0.608 -1.413; H -3.839 1.514 1.330; H -4.900 0.275 0.573; H -3.942 -0.106 2.045; C -0.676 2.908 -2.868; C 0.039 1.792 -2.164; O -0.452 1.482 -1.019; C 1.171 1.182 -2.715; C 1.964 0.295 -1.979; C 3.273 -0.212 -2.506; O 1.664 -0.120 -0.801; H -0.244 3.114 -3.855; H -1.740 2.646 -2.971; H -0.619 3.814 -2.246; H 1.517 1.506 -3.695; H 4.066 -0.003 -1.772; H 3.207 -1.305 -2.618; H 3.531 0.241 -3.471; C 2.201 1.967 2.899; C 1.608 0.820 2.135; O 0.697 1.145 1.298; C 2.013 -0.502 2.380; C 1.342 -1.599 1.840; C 1.653 -3.001 2.272; O 0.393 -1.513 0.970; H 2.620 2.694 2.188; H 1.399 2.477 3.454; H 2.980 1.638 3.598; H 2.791 -0.681 3.120; H 2.442 -3.030 3.033; H 0.738 -3.466 2.668; H 1.964 -3.585 1.392"}}, {"species": "Fe(acac)3⁻", "spin": "quintet", "⟨S²⟩_in_ωB97M-V": 6.01, "spins_relaxed": ["singlet", "triplet", "quintet", "septet"], "starts_relaxed": {"by the learned potential": 64, "by DFT": 7}, "in_ωB97X-D3(BJ)": {"parts": [{"part": "Fe", "count": 1, "Hirshfeld_charge_e": 0.39, "Hirshfeld_spin": 3.68}, {"part": "acac", "count": 1, "distances_Å": {"Fe–O": [2.12, 2.122]}, "Hirshfeld_charge_e": -0.47, "Hirshfeld_spin": 0.1}, {"part": "acac", "count": 2, "distances_Å": {"Fe–O": [2.106, 2.146]}, "Hirshfeld_charge_e": -0.46, "Hirshfeld_spin": 0.11}], "angles_degrees": {"O–Fe–O": [84, 86, 88, 93, 94, 95, 170, 179]}, "zero_point_energy_eV": 9.152, "atoms_Å": "Fe 0.000 0.000 0.000; C 2.519 3.633 -0.287; C 1.311 2.723 -0.474; O 1.418 1.576 0.024; C 0.195 3.235 -1.177; C -0.999 2.516 -1.426; C -2.107 3.216 -2.205; O -1.251 1.341 -1.068; H 3.401 3.149 -0.734; H 2.715 3.743 0.792; H 2.381 4.628 -0.736; H 0.259 4.258 -1.554; H -3.017 3.237 -1.585; H -2.335 2.623 -3.104; H -1.842 4.242 -2.501; C -1.786 0.186 3.984; C -0.802 -0.228 2.898; O -0.756 0.527 1.894; C -0.032 -1.396 3.103; C 0.953 -1.868 2.201; C 1.722 -3.131 2.565; O 1.260 -1.339 1.106; H -2.802 0.172 3.559; H -1.752 -0.469 4.867; H -1.569 1.222 4.286; H -0.190 -1.956 4.027; H 1.445 -3.536 3.549; H 2.801 -2.912 2.548; H 1.528 -3.889 1.789; C -2.121 -3.851 -0.048; C -1.214 -2.732 -0.543; O -1.423 -1.600 -0.044; C -0.224 -3.043 -1.507; C 0.665 -2.096 -2.064; C 1.643 -2.565 -3.132; O 0.732 -0.875 -1.767; H -1.921 -4.816 -0.537; H -3.170 -3.564 -0.216; H -1.978 -3.955 1.040; H -0.158 -4.075 -1.859; H 1.513 -3.625 -3.398; H 1.516 -1.942 -4.031; H 2.669 -2.405 -2.762"}}], "notes_on_the_results": {"doubts": ["The methods disagree on the spin of Fe(acac)3⁺: the quintet is lower in ωB97M-V, by up to 0.16 eV. The relaxed Fe(acac)3⁺ is taken as the triplet in every method.", "The methods disagree on the spin of Fe(acac)3⁺: the septet is lower in ωB97M-V, by up to 0.16 eV. The relaxed Fe(acac)3⁺ is taken as the triplet in every method.", "In ωB97M-V, Fe(acac)2⁻ is a mixture of spins (⟨S²⟩ is 4.63, against 3.75 for a pure quartet), and no energy is corrected for that.", "In ωB97M-V, Fe(acac)3⁺ at the neutral's structure is a mixture of spins (⟨S²⟩ is 7.00, against 6.00 for a pure quintet), and no energy is corrected for that.", "In r²SCAN-D4, Fe(acac)3⁺ at the neutral's structure slid away from the electronic state that it started in."]}, "run_times": ["ωB97X-D3(BJ) relaxations of a neutral species, with its vibrations, and its single points in four functionals and with spin–orbit coupling, and its ions at that structure, its Hartree–Fock orbitals and its dipole in small fields, in PySCF (43 atoms): 27,273 s on 32 vCPUs (AMD EPYC).", "search over the ions' shapes, conformers and spins, with the learned potential OrbMol-v2, 3 runs (14 to 43 atoms): 151 to 1,131 s each on 4 vCPUs (AMD EPYC).", "ωB97X-D3(BJ) relaxations of a cation, with its vibrations, and its single points in four functionals and with spin–orbit coupling, in PySCF (43 atoms): 23,409 s on 32 vCPUs (Intel Xeon).", "ωB97X-D3(BJ) relaxations of an anion, with its vibrations, and its single points in four functionals and with spin–orbit coupling, in PySCF (43 atoms): 18,328 s on 32 vCPUs (Intel Xeon).", "ωB97X-D3(BJ) relaxations of a neutral species, with its vibrations, and its single points in four functionals and with spin–orbit coupling, and its ions at that structure, its Hartree–Fock orbitals and its dipole in small fields, in PySCF (29 atoms): 5,461 s on 16 vCPUs (Intel Xeon).", "ωB97X-D3(BJ) relaxations of a cation, with its vibrations, and its single points in four functionals and with spin–orbit coupling, in PySCF (29 atoms): 4,999 s on 16 vCPUs (Intel Xeon).", "ωB97X-D3(BJ) relaxations of an anion, with its vibrations, and its single points in four functionals and with spin–orbit coupling, in PySCF (29 atoms): 8,417 s on 16 vCPUs (AMD EPYC).", "ωB97X-D3(BJ) relaxations of a neutral species, with its vibrations, and its single points in four functionals and with spin–orbit coupling, and its ions at that structure, its Hartree–Fock orbitals and its dipole in small fields, in PySCF (14 atoms): 653 s on 8 vCPUs (AMD EPYC).", "ωB97X-D3(BJ) relaxations of a cation, with its vibrations, and its single points in four functionals and with spin–orbit coupling, in PySCF (14 atoms): 431 s on 8 vCPUs (AMD EPYC).", "ωB97X-D3(BJ) relaxations of an anion, with its vibrations, and its single points in four functionals and with spin–orbit coupling, in PySCF (14 atoms): 517 s on 8 vCPUs (Intel Xeon)."]}